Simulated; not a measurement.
{"formula": "CsRbAu2Hg2", "space_group": "P-3m1", "property": "electric field gradients and quadrupole couplings", "method": {"name": "r²SCAN", "program": "dft", "known_error": "These runs use's own PAW data, which differ from the ground state's."}, "notes": ["The gradients are for atoms at rest. Vzz is the tensor's principal value of largest size. A coupling is the size of eQVzz/h, for the isotope's tabulated quadrupole moment Q (Stone, IAEA, INDC(NDS)-0833, 2021).", "Spin–orbit coupling is left out, which can move the gradients at and beside Au and Hg. In our tests it moved some heavy elements' by next to nothing, and Bi's in Bi₂Se₃ by over half.", "We haven't compared a gradient at Hg with measurement, so the known error doesn't cover it."], "caution": "Some of these results are doubtful; see the notes after them.", "structure": {"cell": {"a": 4.969, "c": 9.542}, "sites": [["Cs", "1a", 0, 0, 0], ["Rb", "1b", 0, 0, 0.5], ["Au", "2d", "1/3", "2/3", 0.2651], ["Hg", "2d", "1/3", "2/3", 0.7355]], "relaxed_in": "r²SCAN", "starting_structure": "a calculated one from the Alexandria database"}, "values": {"sites": {"Cs": {"Vzz_1e21_V_per_m2": -4.41, "asymmetry": 0.0, "isotope": "133Cs", "quadrupole_coupling_size_MHz": 0.366, "highest_NQR_line_MHz": 0.078}, "Rb": {"Vzz_1e21_V_per_m2": -0.94, "asymmetry": 0.0, "isotope": "87Rb", "quadrupole_coupling_size_MHz": 3.04, "highest_NQR_line_MHz": 1.52}, "Au": {"Vzz_1e21_V_per_m2": 17.6, "asymmetry": 0.0, "Vzz_axis": "along c", "isotope": "197Au", "quadrupole_coupling_size_MHz": 233, "highest_NQR_line_MHz": 116}, "Hg": {"Vzz_1e21_V_per_m2": 32.9, "asymmetry": 0.0, "isotope": "201Hg", "quadrupole_coupling_size_MHz": 308, "highest_NQR_line_MHz": 154}}}, "ground_state": {"method": "r²SCAN", "program": "dft", "energy_above_hull_meV_per_atom": 9, "magnetic_order": "none"}, "notes_on_the_results": {"notes": ["By Löwdin's projections in the DFT code, Au's d orbitals hold 9.86 electrons, and dxy + dx²−y² − (dxz + dyz)/2 − dz² is −0.01, with z along the axis of Vzz. These counts move charge from anions to cations, so they compare only between sites with like neighbours, and to about 0.03 electron. A positive imbalance makes Vzz more positive, but uneven p orbitals, which aren't counted, often outweigh it.", "The gradient at Au is less sure than the known error says. Those of linear gold(I) were 11 to 38% too small, and those of square-planar gold(III) up to 1.9 mm/s off, most of all where the measured one is near zero.", "At Cs, Rb and Hg, a coarser mesh of k-points may change the gradient by up to a quarter, or by 0.04 × 10²¹ V/m² where it is small."]}, "run_times": {"this_property": ["r²SCAN single point with electric field gradients (6 atoms, 2,601 k-points): 39 s on 4 vCPUs (Intel Xeon).", "r²SCAN single point with electric field gradients on a coarser k-mesh as a check (6 atoms, 1,125 k-points): 17 s on 4 vCPUs (Intel Xeon).", "r²SCAN single point (6 atoms, 576 k-points): 23 s on 4 vCPUs (Intel Xeon).", "Together these used 5.3 vCPU-minutes."]}}